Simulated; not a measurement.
{"formula": "RuRh4Pt7", "space_group": "P-3m1", "property": "magnetic ground state among collinear orders", "method": {"name": "r²SCAN", "program": "dft", "known_error": "On metals with no moment on V to Ni or in an f shell in our tests, it told rightly whether a magnet has a net moment or is an antiferromagnet in 4 of 7, gave moments to 7 of 18 that have no magnetic order, and made weak magnets' moments several times too large. Its competing phases and elements may have used any of our builds. Put on one zero, their energies agreed within 0.13 meV per atom in nine of ten, but about one magnetic run in fifty ended in another state."}, "notes": ["The moments are spins alone, and a site's is that within a sphere whose radius is about 0.4 of its atom's shortest bond.", "A label such as Rh1 counts that element's sites, in the structure's order.", "The values with spin–orbit coupling rest on a further run, with no atom moved and the spins started along c. All the others leave it out.", "The magnetic orders were compared without spin–orbit coupling, which is strong on Rh, and can change which is lowest."], "caution": "Some of these results are doubtful; see the notes after them.", "values": {"magnetic_order": "antiferromagnetic", "kind_of_order_is_decided_in_this_method": false, "net_moment_μB_per_formula_unit": 0.0, "site_moments_μB": {"Rh1": [0.14, -0.14], "Rh2": [0.4, -0.4], "Pt2": [0.15, -0.15], "Pt3": [0.24, -0.24]}, "with_spin_orbit": {"sizes_of_spin_moments_μB": {"Rh": {"from": 0.17, "to": 0.29}}}, "without_it_on_the_same_k_points": {"sizes_of_spin_moments_μB": {"Rh": {"from": 0.14, "to": 0.3}}}, "list_of_orders": [{"order": "parallel spins (0.4 μB on Ru, 0.7 μB on Rh and 0.4 μB on Pt)", "energy_meV_per_magnetic_atom": 0}, {"order": "another order (0.5 to 0.8 μB on Rh and 0.3 μB on Pt)", "energy_meV_per_magnetic_atom": 1.9}, {"order": "spins opposed in none of the Pt2–Pt3 pairs at 2.83 Å, 1/3 of the Rh2–Rh2 pairs at 4.76 Å and none of the Pt3–Rh1 pairs at 4.85 Å (0.6 μB on Rh and 0.3 μB on only 4/5 of the Pt)", "energy_meV_per_magnetic_atom": 2.4}]}, "structure": {"cell": {"a": 2.747, "c": 26.877}, "sites": [["Ru", "1a", 0, 0, 0], ["Rh", "2d", "1/3", "2/3", 0.1648], ["Rh", "2d", "1/3", "2/3", 0.4174], ["Pt", "1b", 0, 0, 0.5], ["Pt", "2c", 0, 0, 0.2478], ["Pt", "2d", "1/3", "2/3", 0.6652], ["Pt", "2d", "1/3", "2/3", 0.9186]], "relaxed_in": "r²SCAN", "starting_structure": "a calculated one from the Alexandria database"}, "ground_state": {"method": "r²SCAN", "program": "dft", "energy_above_hull_meV_per_atom": 40}, "notes_on_the_results": {"notes": ["By their coarse meshes of k-points, the list's energies can be several meV off.", "The magnetic order is undecided, since the lowest states are too close to rank with confidence. One of them has a net moment of 0.8 μB per formula unit, and the values are for another. Spins are parallel out to 3.87 Å, and opposed in all of the Rh2–Rh2 pairs at 4.71 Å and in none of the Pt3–Rh2 pairs at 4.75 Å. The spins form (001) layers 2.2 to 18.0 Å apart, two up and two down. DFT often gives a metal weak moments that the real one lacks, so this one's may not be real.", "This is the lowest state found from 88 collinear starts. The list's distances and energies, per magnetic atom, are from rougher runs with fewer k-points, on the structure relaxed from parallel spins. The order that ends lowest has 1/3 of Rh2–Rh2 at 4.76 Å opposed. With the two compared states relaxed and with the full k-points, this state lies 1.4 meV per magnetic atom below parallel spins. The list leaves out further states, from +3.4 up. The atoms that count as magnetic here are half of the Rh and 2/7 of the Pt."]}}